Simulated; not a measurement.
{"formula": "PbCrOsO6", "space_group": "P312", "property": "magnetic ground state among collinear orders", "method": {"name": "r²SCAN", "program": "dft", "known_error": "On insulators without a U in our tests, it told rightly whether a magnet has a net moment or is an antiferromagnet in 124 of 135, missed measured ordered moments by 0.4 μB on average, and gave an order to 9 of 22 that really have none. Its competing phases and elements may have used any of our builds. Put on one zero, their energies agreed within 0.13 meV per atom in nine of ten, but about one magnetic run in fifty ended in another state."}, "notes": ["The moments are spins alone, and a site's is that within a sphere whose radius is about 0.4 of its atom's shortest bond. That holds only a third to three quarters of a 4d or 5d ion's spin.", "The values with spin–orbit coupling rest on a further run, with no atom moved and the spins started along c. All the others leave it out.", "The ground state's two gaps alone don't show whether spin–orbit coupling has inverted the bands.", "The magnetic orders were compared without spin–orbit coupling, which is strong on Os, and can change which is lowest."], "caution": "Some of these results are doubtful; see the notes after them.", "values": {"magnetic_order": "antiferromagnetic", "kind_of_order_is_decided_in_this_method": true, "net_moment_μB_per_formula_unit": 0.0, "site_moments_μB": {"Cr": [2.08, -2.08], "Os": [0.75, -0.75], "O": [0.04, -0.04]}, "with_spin_orbit": {"sizes_of_spin_moments_μB": {"Cr": 2.08, "Os": 0.71}}, "without_it_on_the_same_k_points": {"sizes_of_spin_moments_μB": {"Cr": 2.08, "Os": 0.75}}, "list_of_orders": [{"order": "the ground state's order (spins opposed in none of the Cr–Os pairs at 2.97 Å, none of the Cr–Cr pairs at 5.14 Å and all at 5.17 Å)", "energy_meV_per_magnetic_atom": -2.8}, {"order": "parallel spins", "energy_meV_per_magnetic_atom": 0}, {"order": "spins opposed in 1/3 of the Cr–Os pairs at 2.97 Å, 2/3 of the Cr–Cr pairs at 5.14 Å and all at 5.17 Å (0.6 μB on Os)", "energy_meV_per_magnetic_atom": 8.7}, {"order": "spins opposed in all of the Cr–Os pairs at 2.97 Å, none of the Cr–Cr pairs at 5.14 Å and all at 5.17 Å (0.2 μB on Os)", "energy_meV_per_magnetic_atom": 44}]}, "structure": {"cell": {"a": 5.142, "c": 5.17}, "sites": [["Pb", "1a", 0, 0, 0], ["Cr", "1d", "1/3", "2/3", 0.5], ["Os", "1f", "2/3", "1/3", 0.5], ["O", "6l", 0.3895, 0.0042, 0.7055]], "relaxed_in": "r²SCAN", "starting_structure": "a calculated one from the Alexandria database"}, "ground_state": {"method": "r²SCAN", "program": "dft", "energy_above_hull_meV_per_atom": 53}, "notes_on_the_results": {"notes": ["By their coarse meshes of k-points, the list's energies can be several meV off.", "Spins are parallel out to 5.14 Å, and opposed in all of the Cr–Cr pairs at 5.17 Å and in all of the Os–Os pairs at 5.17 Å. The spins form alternating (001) layers, 5.2 Å apart.", "This is the lowest state found from 15 collinear starts. The list's distances and energies, per Cr or Os atom, are from rougher runs with fewer k-points, on the structure relaxed from parallel spins. With the full k-points, and relaxed only where that promised a gain, this state lies 3.2 meV per Cr or Os atom below parallel spins. Relaxing this order promised next to no gain, so its structure is the one to which the parallel start relaxed. The list leaves out further states, from +11.1 up.", "Without a U, the gap in r²SCAN of a compound with moments on an open d shell can be several times too narrow."]}}